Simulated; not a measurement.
{"formula": "La3MnWO6S3", "space_group": "P6_3/m", "property": "effective masses", "method": {"name": "r²SCAN without spin–orbit coupling or phonons, as the bare bands' conductivity masses, averaged over each edge's carriers at 300 K", "program": "The DFT code and BoltzTraP2 26.3.1"}, "notes": ["A carrier's mass is the harmonic mean over directions.", "The distance to the next band is the least at one k-point, among the states within 0.1 eV of the edge.", "The masses are averaged over magnetic domains.", "The moments are held in their order, which a real crystal may have lost at 300 K. Another order, even of nearly the same energy, can halve or double a heavy mass.", "The remaining notes are on the crystal's structure and ground state.", "r²SCAN can choose the wrong magnetic order, or give one to a crystal that really has none."], "caution": "Some of these results are doubtful; see the notes after them.", "values": {"electron_mass_mₑ": 32, "electron_masses_by_direction_mₑ": {"in the ab plane": 41, "along c": 22}, "electron_density_of_states_mass_mₑ": 12, "effective_density_of_conduction_states_at_300_K_per_cm3": 1.1e+21, "distance_to_the_next_conduction_band_of_its_spin_eV": 0.01, "hole_mass_mₑ": 15, "hole_masses_by_direction_mₑ": {"in the ab plane": 24, "along c": 8.3}, "hole_density_of_states_mass_mₑ": 9.4, "effective_density_of_valence_states_at_300_K_per_cm3": 7.2e+20, "distance_to_the_next_valence_band_of_its_spin_eV": 0.01}, "structure": {"cell": {"a": 9.466, "c": 5.554}, "sites": [["La", "6h", 0.4081, 0.0888, 0.25], ["Mn", "2b", 0, 0, 0], ["W", "2c", "1/3", "2/3", 0.25], ["O", "12i", 0.1631, 0.5288, 0.0267], ["S", "6h", 0.0447, 0.8179, 0.25]], "relaxed_in": "r²SCAN", "starting_structure": "a calculated one from the Alexandria database"}, "ground_state": {"method": "r²SCAN", "program": "dft", "energy_above_hull_meV_per_atom": 0, "magnetic_order": "antiferromagnetic"}, "notes_on_the_results": {"notes": ["The gap of these bands, 0.40 eV, is well under HSE06's, 0.80, but HSE06 can overstate the gaps of such compounds, so either may be the nearer.", "The real crystal may be a metal, without these band edges.", "The magnetic cell is twice as large as the crystal's primitive cell. That folds the bands, so the next band can be the same one, brought from another wavevector.", "The remaining notes are on the crystal's structure and ground state.", "Without a U, the gap in r²SCAN of a compound with moments on an open d shell can be several times too narrow."], "on_the_method": {"known_error": "We have no test on magnets or on bands as narrow as its electrons' and holes', whose masses depend strongly on the functional, and whose real carriers often hop as small polarons."}}, "run_times": {"this_property": ["r²SCAN single point with band energies, 6 runs (56 atoms, 180 k-points, spin-polarised): from 5.3 min (bands at 23 k-points) to 12 min (bands at 160 k-points) on 16 vCPUs (AMD EPYC), summing to 59 min.", "BoltzTraP2, band interpolation and Boltzmann transport (56 atoms, 8 bands, 160 irreducible k-points): 3 s on 4 vCPUs (AMD EPYC).", "Together these used 16 vCPU-hours."]}}